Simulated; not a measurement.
{"formula": "CrSi2", "space_group": "P6_222", "property": "Seebeck coefficient against doping and temperature", "of": {"carriers": "electrons"}, "method": {"name": "Boltzmann equation at a constant relaxation time, on r²SCAN's bands with spin–orbit coupling", "program": "The DFT code and BoltzTraP2 26.3.1", "known_error": "In our tests on 18 doped crystals with gaps under 1 eV in r²SCAN, it missed 76 measured coefficients by 24 μV/K in the median, and nine in ten by under 100."}, "notes": ["BoltzTraP2 interpolated the bands from 171 k-points that symmetry leaves distinct, and misses further points near the edges by about 4 meV.", "In an intermetallic compound of a transition metal, HSE06 can make the gap far too wide.", "Each mass is that of one parabolic band with as many electrons and the same conductivity or Seebeck coefficient. Those are of the electrons alone, and count the undoped crystal's own among them.", "The values without an axis are for grains of all orientations side by side.", "While one sign of carrier conducts, the coefficient depends on how the relaxation time changes with energy, and not on its length. The second set of values has scattering in proportion to the density of states, which in doped crystals missed measurements by more, nearly always falling short, and sometimes had the wrong sign.", "Doping only moves the Fermi level in the static crystal's bands, which is crude at 10²¹ per cm³. Phonon drag and polarons are left out, and whether the crystal can be so doped or so heated isn't calculated.", "The remaining notes are on the crystal's structure and ground state.", "A real form can lie above another if it is made at high pressure or temperature. DFT can also misrank two forms, as r²SCAN puts rutile above anatase, and hcp Co above bcc.", "r²SCAN puts the magnetic metals Cr, Fe and Co too low in energy beside many of their compounds, so one that has been made can seem unstable, most of all where that element is among its competing phases.", "In an intermetallic compound, boride, carbide or silicide of a transition metal, the gap in r²SCAN can be too wide as well as too narrow."], "caution": "Some of these results are doubtful; see the notes after them.", "values": {"net_doping_per_cm3": [1e+18, 1e+19, 1e+20, 1e+21], "seebeck_coefficient_microvolt_per_K": {"300 K": [-584, -387, -200, -68], "600 K": [-178, -477, -309, -148], "900 K": [73, -24, -337, -214]}, "seebeck_coefficient_with_scattering_by_density_of_states_microvolt_per_K": {"300 K": [-520, -324, -142, -1], "600 K": [-228, -404, -227, -52], "900 K": [14, -61, -256, -108]}, "seebeck_coefficient_by_axis_microvolt_per_K": {"a": {"300 K": [-588, -391, -205, -75], "600 K": [-368, -495, -316, -152], "900 K": [-140, -221, -368, -214]}, "c": {"300 K": [-570, -373, -183, -32], "600 K": [223, -399, -279, -122], "900 K": [360, 304, -208, -215]}}, "conductivity_over_relaxation_time_1e18_per_ohm_m_s": {"300 K": [0.027, 0.27, 2.6, 19], "600 K": [0.054, 0.19, 1.8, 14], "900 K": [0.58, 0.58, 1.3, 10]}, "conductivity_over_relaxation_time_by_axis_1e18_per_ohm_m_s": {"a": {"300 K": [0.031, 0.31, 3.0, 24], "600 K": [0.055, 0.23, 2.2, 18], "900 K": [0.5, 0.54, 1.6, 13]}, "c": {"300 K": [0.018, 0.18, 1.7, 8.8], "600 K": [0.052, 0.11, 0.99, 6.2], "900 K": [0.74, 0.65, 0.74, 4.8]}}, "undoped_seebeck_coefficient_microvolt_per_K": {"300 K": -30, "600 K": 39, "900 K": 83}, "undoped_seebeck_coefficient_with_scattering_by_density_of_states_microvolt_per_K": {"300 K": -200, "600 K": -54, "900 K": 23}, "undoped_seebeck_coefficient_by_axis_microvolt_per_K": {"a": {"300 K": -330, "600 K": -196, "900 K": -130}, "c": {"300 K": 460, "600 K": 403, "900 K": 365}}, "undoped_conductivity_over_relaxation_time_1e18_per_ohm_m_s": {"300 K": 7.5e-05, "600 K": 0.051, "900 K": 0.58}, "undoped_conductivity_over_relaxation_time_by_axis_1e18_per_ohm_m_s": {"a": {"300 K": 7e-05, "600 K": 0.047, "900 K": 0.5}, "c": {"300 K": 8.6e-05, "600 K": 0.06, "900 K": 0.75}}, "undoped_carriers_of_each_sign_per_cm3": {"300 K": 1400000000000000.0, "600 K": 1.3e+18, "900 K": 2e+19}, "fermi_level_above_the_conduction_band_bottom_eV": {"300 K": [-0.11, -0.05, 0.02, 0.14], "600 K": [-0.26, -0.17, -0.05, 0.09], "900 K": [-0.28, -0.27, -0.16, 0.03]}, "conductivity_mass_in_electron_masses": {"300 K": [1.0, 1.1, 1.1, 1.5], "600 K": [1.5, 1.5, 1.6, 2.0], "900 K": [2.3, 2.3, 2.4, 2.8]}, "seebeck_mass_in_electron_masses": {"300 K": [2.0, 2.0, 2.1, 2.3], "600 K": [2.5, 2.5, 2.5, 3.0], "900 K": [3.3, 3.3, 3.3, 3.6]}, "highest_power_factor_over_relaxation_time_1e10_W_per_m_K2_s": {"300 K": 11, "600 K": 30, "900 K": 47}, "doping_at_that_power_factor_per_cm3": {"300 K": 2e+20, "600 K": 1e+21, "900 K": 1e+21}, "seebeck_coefficient_at_that_power_factor_microvolt_per_K": {"300 K": -139, "600 K": -148, "900 K": -214}, "gap_of_these_bands_eV": 0.57}, "structure": {"cell": {"a": 4.365, "c": 6.314}, "sites": [["Cr", "3c", 0.5, 0, 0], ["Si", "6i", 0.1661, 0.3322, 0]], "relaxed_in": "r²SCAN", "starting_structure": "a measured one from the Crystallography Open Database"}, "ground_state": {"method": "r²SCAN", "program": "dft", "energy_above_hull_meV_per_atom": 21, "magnetic_order": "none"}, "notes_on_the_results": {"notes": ["The undoped crystal's own electrons and holes change the coefficient by 10 μV/K or more up to 10¹⁹ per cm³ at 600 K and up to 10²⁰ at 900 K, and the second set's often at heavier doping and lower temperature too. Those values, of which some even have their sign reversed, hang on the gap, and on giving electrons and holes the same relaxation time. HSE06 gives these bands a gap of 1.37 eV.", "The bands have a gap of 0.57 eV, against a gap of 0.57 eV without spin–orbit coupling.", "Within 0.3 eV of their bottom, the conduction bands have minima at M (3 valleys), at K (2 valleys, 0.20 eV higher) and at a point near k = (0.42, 0.16, 0) (6 valleys, 0.24 eV higher). Here k is in the reciprocal axes of the conventional cell. Valleys with a barrier of under 15 meV between them count as one.", "The undoped values hang on the gap, and the coefficient above all on the assumption that electrons and holes have the same relaxation time. At 600 K the two sets disagree even in its sign, so the bands alone don't settle it. At 300 K they hold only for a perfect crystal, since a real one's defects can outnumber so few carriers. At 300 K the coefficient can be tens of μV/K off, since the sums count no state over 18 kT from the Fermi level.", "The highest power factor is sought among the dopings of 10¹⁷ to 10²¹ per cm³ that give the coefficient the carriers' own sign, and leave the Fermi level within 0.5 eV of the gap. At 600 and 900 K it is still rising at one of those limits.", "The remaining notes are on the crystal's structure and ground state.", "The crystal lies 21 meV per atom above another structure of this formula, one from the Materials Project in space group I4/mmm."]}, "run_times": {"this_property": ["r²SCAN+SOC single point with band energies, 3 runs (9 atoms, 245 k-points): from 15 s (bands at 20 k-points) to 47 s (bands at 143 k-points) on 16 vCPUs (Intel Xeon), summing to 88 s.", "BoltzTraP2, band interpolation and Boltzmann transport (9 atoms, 20 bands, 171 irreducible k-points): 11 s on 4 vCPUs (Intel Xeon).", "BoltzTraP2, band interpolation and search for valleys (9 atoms, 20 bands, 171 irreducible k-points): 3 s on 4 vCPUs (Intel Xeon).", "Together these used 24 vCPU-minutes."]}}